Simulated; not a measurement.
{"formula": "Rb2PbPuS4", "space_group": "P2/m", "property": "magnetic ground state among collinear orders", "method": {"name": "r²SCAN+rVV10", "program": "dft", "known_error": "On compounds of Ce, Yb and the actinides in our tests, it told rightly whether a magnet has a net moment or is an antiferromagnet in 29 of 41, and gave moments to 30 of 43 that have no magnetic order."}, "notes": ["The moments are spins alone, and a site's is that within a sphere whose radius is about 0.4 of its atom's shortest bond.", "A label such as S1 counts that element's sites, in the structure's order.", "The values with spin–orbit coupling rest on a further run, with no atom moved and the spins started along c. All the others leave it out. A small change in an actinide's spin doesn't show that the coupling matters little.", "A partly filled 5f shell has several states in r²SCAN, and a calculation can end in one that is up to 0.1 eV per atom above the lowest, with another gap and another ranking of the magnetic orders.", "The moments on plutonium are the spins alone, without the orbital moment, which opposes the spin and is usually as large or larger. The real moments on plutonium, and their order, may be quite different, or they may vanish. With five 5f electrons plutonium's real moment is about 1 μB at most, and with six it is zero, so a larger spin here doesn't mean a larger real moment.", "r²SCAN puts the filled 5f levels of plutonium too high and the empty ones too low, so the real gap may be much wider than r²SCAN's."], "caution": "Some of these results are doubtful; see the notes after them.", "structure": {"cell": {"a": 7.307, "b": 4.178, "c": 7.886, "beta": 107.47}, "sites": [["Rb", "1a", 0, 0, 0], ["Rb", "1e", 0.5, 0.5, 0], ["Pb", "1f", 0, 0.5, 0.5], ["Pu", "1g", 0.5, 0, 0.5], ["S", "2m", 0.2616, 0, 0.6991], ["S", "2n", 0.2889, 0.5, 0.3069]], "relaxed_in": "r²SCAN+rVV10", "starting_structure": "a calculated one from the Alexandria database"}, "values": {"magnetic_order": "antiferromagnetic", "kind_of_order_is_decided_in_this_method": true, "net_moment_μB_per_formula_unit": 0.0, "site_moments_μB": {"Pu": [4.1, -4.1], "S1": [0.08, -0.08], "S2": [0.08, -0.08]}, "with_spin_orbit": {"sizes_of_spin_moments_μB": {"Pu": 3.89}}, "without_it_on_the_same_k_points": {"sizes_of_spin_moments_μB": {"Pu": 4.1}}, "list_of_orders": [{"order": "the ground state's order (spins opposed in none of the Pu–Pu pairs at 4.18 Å, all at 7.31 Å and none at 7.89 Å)", "energy_meV_per_magnetic_atom": -1.7}, {"order": "spins opposed in none of the Pu–Pu pairs at 4.18 Å, all at 7.31 Å and half at 7.89 Å", "energy_meV_per_magnetic_atom": -1.7}, {"order": "spins opposed in none of the Pu–Pu pairs at 4.18 Å, all at 7.31 Å and all at 7.89 Å", "energy_meV_per_magnetic_atom": -1.6}, {"order": "spins opposed in none of the Pu–Pu pairs at 4.18 Å, none at 7.31 Å and all at 7.89 Å", "energy_meV_per_magnetic_atom": -0.1}, {"order": "parallel spins", "energy_meV_per_magnetic_atom": 0}, {"order": "spins opposed in all of the Pu–Pu pairs at 4.18 Å, all at 7.31 Å and half at 7.89 Å", "energy_meV_per_magnetic_atom": 3.8}]}, "ground_state": {"method": "r²SCAN+rVV10", "program": "dft", "energy_above_hull_meV_per_atom": 0}, "notes_on_the_results": {"notes": ["A run with spin–orbit coupling can settle in several states, so it was started both afresh and from the saved density of a run without the coupling. The start from the density gives the values with the coupling, since it ended 23 meV per Pu atom below the fresh start, which had a gap of 0.49 eV. These starts can't rule out a still lower state. Each run that read the density was on the DFT code, and its time includes a repeat of the run that saved it.", "By their coarse meshes of k-points, the list's energies can be several meV off.", "Spins are parallel out to 4.18 Å, and opposed in all of the Pu–Pu pairs at 7.31 Å and in none at 7.89 Å. The spins form alternating (100) layers, 7.0 Å apart.", "This is the lowest state found from ten collinear starts. The list's distances and energies, per Pu, are from rougher runs with fewer k-points, on the structure relaxed from parallel spins. With the full k-points, and relaxed only where that promised a gain, this state lies 1.6 meV per Pu below parallel spins. Relaxing this order promised next to no gain, so its structure is the one to which the parallel start relaxed. The list leaves out further states, from +3.8 up."]}}